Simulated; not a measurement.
{"formula": "Mn3Pt", "space_group": "P-4m2", "property": "phonon-limited electrical resistivity", "method": {"name": "Harmonic phonons and their coupling to each spin's electrons by linear response in PBEsol, without spin–orbit coupling, and then the Boltzmann equation with the spins held in the ground state's order, whose result our own script scales to the converged plasma energies", "program": "dft", "known_error": "It leaves out magnons and disorder of the spins, and in our tests it gave 0.24 to 0.79 times the measured resistivities of seven magnets that are ordered at 300 K, and Fe's current a polarisation of 21%, against 77% measured in a film (arXiv:2412.20531)."}, "notes": ["The mesh of phonons stands for a supercell 13 Å wide.", "Magnons and disorder of the spins are left out. They add to the resistivity and mix the two spins' currents, the more so the nearer the ordering temperature is, which isn't calculated here. Spin–orbit coupling, which mixes the spins, is left out too, and may matter with Pt.", "A magnet's phonons are interpolated plainly, with no correction from the mesh for the Fermi surface, which can put λ a fifth or more off.", "These numbers are for spins that are held in order, which can itself make directions differ. If the real crystal orders only below 300 K, or not at all, then at 300 K its current isn't polarised, and any disordered moments may scatter more than the phonons do.", "It's in PBEsol since the DFT code's linear response in r²SCAN doesn't take magnets.", "The remaining notes are on the crystal's structure and ground state.", "A real form can lie above another if it is made at high pressure or temperature. DFT can also misrank two forms, as r²SCAN puts rutile above anatase, and hcp Co above bcc.", "r²SCAN can give a metal moments that are too large, or that the real one lacks, and can choose the wrong order.", "r²SCAN's large moments on Mn made several metals' volumes over 5% too large in our tests."], "caution": "Some of these results are doubtful; see the notes after them.", "values": {"resistivity_300K_microohm_cm": 89, "resistivity_by_axis_300K_microohm_cm": {"a": 84, "c": 98}, "current_weighted_mean_free_path_300K_nm": 1.8, "size_of_the_currents_spin_polarisation_percent": 0, "carriers_by_spin": {"each": {"plasma_energy_eV": 2.3, "states_at_fermi_level_per_eV_per_atom": 0.74, "electron_phonon_coupling_lambda": 0.92, "transport_electron_phonon_coupling": 0.83}}}, "measured": ["The measured Néel temperature is 475 K (quoted by Ibuka et al., arXiv:1707.00997, 2017).", "The measured resistivity is 65 μΩ cm, at 300 K, by electrical transport, on a single crystal (Zuniga-Cespedes et al., arXiv:2209.05865, 2022).", "A measured resistivity includes scattering by defects, and in a magnet by spins.", "Measured on Mn3Pt (cubic L1_2, Pm-3m): resistivity 65 μΩ cm (single crystal, 300 K, electrical transport)."], "structure": {"cell": {"a": 3.807, "c": 4.022}, "sites": [["Mn", "1a", 0, 0, 0], ["Mn", "2g", 0, 0.5, 0.482], ["Pt", "1b", 0.5, 0.5, 0]], "relaxed_in": "r²SCAN", "starting_structure": "a measured one from the Crystallography Open Database"}, "ground_state": {"method": "r²SCAN", "program": "dft", "energy_above_hull_meV_per_atom": 12, "magnetic_order": "antiferromagnetic"}, "notes_on_the_results": {"notes": ["The values aren't for the structure given, but for the one to which it relaxes again in PBEsol, where its volume is 14.1% smaller and its cell's proportions change by 3%. The moments within its atoms' spheres are 36% below the ground state's.", "The resistivity that is given without an axis is the inverse of the conductivity's mean over directions, any mean free path is a mean too, and each plasma energy a root mean square. The mean free path is so short that a real crystal's resistivity would begin to saturate.", "The two spins conduct alike along every direction, so the current isn't polarised.", "Any mean free path isn't scaled to the converged plasma energies, and its convergence wasn't checked. With an eighth of the points on the mesh for the Fermi surface, the resistivity differs by up to 4%. For a spin that carries much of the current, the density of states on the mesh for the Fermi surface is 4% below the converged one, so λ is probably about as much too low. The phonons' own mesh wasn't refined. At q = (0, 0, 0.25), q = (0.5, 0, 0.25) and q = (0.5, 0.5, 0.25) in the reciprocal axes of the cell that is given, where a distortion would double the magnetic cell, the phonons are merely interpolated, so an instability there could be missed.", "In PBEsol the crystal relaxed again to a c axis 7% shorter than the ground state's. So a difference from a value for the structure given may be partly the structure's.", "The remaining notes are on the crystal's structure and ground state.", "The crystal's relaxation began in space group Pm-3m with 4 atoms in the primitive cell, and didn't keep that symmetry.", "The crystal lies 12 meV per atom above another structure of this formula, one built by analogy with a form of Ni₃Pt, in space group I4/mmm."]}, "run_times": {"this_property": ["PBEsol single point, 2 runs (8 atoms, spin-polarised): 8 s (72 k-points) and 29 s (968 k-points) on 4 vCPUs (AMD EPYC).", "PBEsol relaxation, 2 runs (8 atoms, spin-polarised): 26 s (300 k-points, 9 steps) and 29 s (384 k-points, 7 steps) on 4 vCPUs (AMD EPYC).", "PBEsol DFPT electron–phonon coupling with its ground state and Boltzmann resistivity (8 atoms, 432 k-points, 16-point q-mesh, 8,192-point fine k- and q-mesh, spin-polarised): 54 min on 60 vCPUs (Intel Xeon).", "Together these used 54 vCPU-hours."]}}